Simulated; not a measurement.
{"formula": "Rb2LiCoBr6", "space_group": "P-3m1", "property": "relaxed structure and formation energy", "method": {"name": "r²SCAN+U+rVV10 (U = 2.3 eV on Co)", "program": "dft", "known_error": "On oxides and halides with a U in our tests, it missed measured formation enthalpies by 0.03 eV per atom and volumes by 2% on average. Its competing phases and elements may have used any of our builds. Put on one zero, their energies agreed within 0.13 meV per atom in nine of ten, but about one magnetic run in fifty ended in another state."}, "notes": ["A learned potential took the relaxation's first steps, and DFT finished it. No distortion of lower symmetry was looked for, except any that an order of spins or orbitals brings, so the crystal may be unstable against one.", "The hull is built from a list of measured and predicted phases of these elements, in the same method. Most of those were relaxed by a learned potential and then loosely by DFT, which in a few left the potential's cell as it was.", "The energies of the metals with a U, and of O₂, F₂ and Cl₂, each have a shift that is fitted to measured formation enthalpies.", "The formation energy is relative to bcc Rb, bcc Li, Co's fitted energy and solid Br₂.", "Our list of phases has no other structure of this formula, so none was compared.", "A non-collinear magnetic order, of which none was calculated, may be lower.", "Its gap is called direct or indirect in the zone of the magnetic cell, which is twice as large as the crystal's primitive cell and folds its bands.", "In our tests on five chlorides and bromides, the gap in r²SCAN with a U was up to 1.5 eV too narrow.", "r²SCAN+U+rVV10 can choose the wrong magnetic order, or give one to a crystal that really has none."], "caution": "Some of these results are doubtful; see the notes after them.", "values": {"formation_energy_eV_per_atom": -1.311, "energy_above_hull_meV_per_atom": 66, "band_gap_eV": 0.72, "gap_is_direct": false, "least_direct_gap_eV": 0.8, "density_g_per_cm3": 4.13, "volume_Å3_per_atom": 28.82, "magnetic_order": "antiferromagnetic", "kind_of_order_is_decided_in_this_method": true, "net_moment_μB_per_formula_unit": 0.0, "dimensions_of_bonding": 3, "is_polar": false, "nearest_neighbours_Å": {"Co–Br": 2.54, "Li–Br": 2.66, "Rb–Br": 3.64}, "neighbours": {"Rb": "12 Br (3 at 3.64, 6 at 3.65 and 3 at 3.93 Å) [RbBr₁₂ anticuboctahedron]", "Li": "6 Br at 2.66 Å [LiBr₆ octahedron, angles 85 to 95°]", "Co": "6 Br at 2.54 Å [CoBr₆ octahedron]", "Br": "1 Co at 2.54 Å, 1 Li at 2.66 Å and 4 Rb (1 at 3.64, 2 at 3.65 and 1 at 3.93 Å)"}, "shortest_distances_of_other_pairs_Å": {"Li–Co": 3.12}, "lowest_mixture_of_other_formulas": [{"formula": "Rb2CoBr4", "space_group": "P2_1/m", "share_of_atoms": 0.525, "formation_energy_eV_per_atom": -1.459, "structure_is_by_analogy": true}, {"formula": "LiBr", "space_group": "Fm-3m", "share_of_atoms": 0.2, "formation_energy_eV_per_atom": -1.736, "structure_is_from": "the Materials Project"}, {"formula": "RbBr3", "space_group": "Pnma", "share_of_atoms": 0.2, "formation_energy_eV_per_atom": -1.063, "structure_is_by_analogy": true}, {"formula": "CoBr2", "space_group": "P-3m1", "share_of_atoms": 0.075, "formation_energy_eV_per_atom": -0.68}], "energy_above_that_mixture_meV_per_atom": 66}, "structure": {"cell": {"a": 7.299, "c": 6.246}, "sites": [["Rb", "2d", "1/3", "2/3", 0.2625], ["Li", "1a", 0, 0, 0], ["Co", "1b", 0, 0, 0.5], ["Br", "6i", 0.1642, 0.8358, 0.7345]], "relaxed_in": "r²SCAN+U+rVV10 (U = 2.3 eV on Co)", "before_relaxation": {"source": "a calculated one, made by putting other elements into a structure from the Materials Project or the Crystallography Open Database and relaxing it with the learned potential PET-OMat", "space_group": "P-3m1", "cell": {"a": 7.464, "c": 6.537}, "sites": [["Rb", "2d", "1/3", "2/3", 0.3019], ["Li", "1a", 0, 0, 0], ["Co", "1b", 0, 0, 0.5], ["Br", "6i", 0.1531, 0.8469, 0.7198]]}}, "notes_on_the_results": {"notes": ["Through its 6 Br, Li shares faces with 2 Co. Through its 6 Br, Co shares faces with 2 Li. That count leaves out Rb.", "In its magnetic order, a distortion strains the crystal by up to 0.4%, which is averaged out in the structure that is given.", "Occupations of the d shells' natural orbitals, out of 1 for each spin, with U = 2.3 eV on Co: Co, majority 1.00 × 5 and minority 1.00, 0.54, 0.50, 0.07 × 2.", "The electrons with a U may settle in several states, and this is the lowest that a search found in this cell."]}, "run_times": {"relaxation_and_ground_state": ["r²SCAN+U+rVV10 single point, 12 runs: from 8 s (10 atoms, 36 k-points, light settings) to 21 s (10 atoms, 36 k-points, spin-polarised) on 4 vCPUs (Intel Xeon), summing to 3.0 min.", "r²SCAN+U+rVV10 single point, 10 runs (spin-polarised): from 7 s (10 atoms, 150 k-points) to 39 s (20 atoms, 75 k-points) on 16 vCPUs (Intel Xeon), summing to 2.6 min.", "r²SCAN+U+rVV10 search for the lowest filling of the orbitals, 3 runs (9 k-points, spin-polarised, light settings): from 89 s (20 atoms) to 7.5 min (10 atoms) on 4 vCPUs (Intel Xeon), summing to 12 min.", "r²SCAN+U+rVV10 relaxation (10 atoms, 36 k-points, 6 steps): 20 s on 4 vCPUs (Intel Xeon).", "r²SCAN+U+rVV10 relaxation, 2 runs (spin-polarised): 17 s (10 atoms, 80 k-points, 6 steps) and 53 s (20 atoms, 36 k-points, 8 steps) on 16 vCPUs (Intel Xeon).", "r²SCAN+U+rVV10 single point with band energies, 3 runs (20 atoms, 75 k-points, spin-polarised): from 33 s (bands at 25 k-points) to 72 s (bands at 39 k-points) on 16 vCPUs (Intel Xeon), summing to 2.6 min.", "Together these used 2.7 vCPU-hours."]}}